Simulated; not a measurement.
{"formula": "Sc2Zr3Sb3", "space_group": "P6_3/mcm", "property": "Bader charges", "method": {"name": "r²SCAN, with Bader's analysis of the density", "program": "our DFT code", "known_error": "In our tests on over 100 crystals, our DFT code's and VASP's mean charges of an element differed by 0.01 e in the median, and by about 0.3 e at most, in perchlorates, where our DFT code's match a calculation with all the electrons."}, "notes": ["A Bader charge is not an oxidation state: in a salt it's usually smaller, and in an alloy it also counts how the atoms share the space.", "Our own script averages the atoms' charges, and gives any maximum of the density on a bond between two like atoms of a non-metal or metalloid to those atoms.", "Electrons between the atoms, as in an electride, count as an atom's unless the density has a maximum there.", "The values leave out spin–orbit coupling.", "The remaining notes are on the crystal's structure and ground state.", "r²SCAN can give a metal moments that are too large, or that the real one lacks, and can choose the wrong order."], "caution": "The crystal's structure or ground state is in some doubt; see the notes after the results.", "values": {"mean_charges_e": {"Sc": 1.26, "Zr": 1.04, "Sb": -1.87}, "mean_basin_volumes_Å3": {"Sc": 12.1, "Zr": 19.6, "Sb": 31.8}}, "structure": {"cell": {"a": 8.449, "c": 5.776}, "sites": [["Sc", "4d", "1/3", "2/3", 0], ["Zr", "6g", 0.2461, 0, 0.25], ["Sb", "6g", 0.6087, 0, 0.25]], "relaxed_in": "r²SCAN", "starting_structure": "a calculated one from the Alexandria database"}, "ground_state": {"method": "r²SCAN", "program": "our DFT code", "energy_above_hull_meV_per_atom": 77, "magnetic_order": "antiferromagnetic", "kind_of_order_is_decided_in_this_method": false}, "notes_on_the_results": {"notes": ["The remaining notes are on the crystal's structure and ground state.", "The magnetic order is undecided, since the lowest states are too close to rank with confidence."]}, "run_times": {"this_property": ["Our DFT code, r²SCAN single point with Bader charges (16 atoms, 324 k-points, spin-polarised): 62 s on 16 vCPUs (Intel Xeon)."]}}